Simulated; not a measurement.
{"formula": "BaAgF5", "space_group": "C2/c", "property": "band gap", "method": {"name": "HSE06, without phonons or spin–orbit coupling, but for the values that name the coupling", "program": "dft", "known_error": "In our one test on a compound with trivalent Cu, Ag or Au, the mixed-valent AgO, HSE06's gap was a few tenths of an eV narrower than the measured one, though it often overstates other metals' gaps between d levels."}, "notes": ["HSE06's band edges were sought on its k-mesh, at points where the ground state's bands lie at or near their edges, and where its own levels pointed to a narrower gap. So a place that symmetry doesn't fix is usually taken from those bands, and is only rough.", "Coordinates of k are in the reciprocal axes of the conventional cell."], "structure": {"cell": {"a": 8.69, "b": 5.386, "c": 9.977, "beta": 113.69}, "sites": [["Ag", "4a", 0, 0, 0], ["Ba", "4e", 0, 0.471, 0.25], ["F", "4e", 0, 0.9672, 0.25], ["F", "8f", 0.1255, 0.3075, 0.5512], ["F", "8f", 0.1952, 0.1926, 0.1189]], "relaxed_in": "r²SCAN", "starting_structure": "a calculated one from the Alexandria database"}, "values": {"band_gap_eV": 2.08, "gap_type": "direct", "valence_top_at": "near k = (0, 0.51, 0)", "conduction_bottom_at": "near k = (0, 0.51, 0)", "least_direct_gap_eV": 2.08, "band_gap_with_spin_orbit_eV": 2.09}, "ground_state": {"method": "r²SCAN", "program": "dft", "energy_above_hull_meV_per_atom": 35, "band_gap_eV": 0.62, "magnetic_order": "none"}, "notes_on_the_results": {"notes": ["The valence bands are as high at the zone-boundary point k = (1, 0, 0), to within 0.01 eV.", "The gap with spin–orbit coupling is HSE06's, plus the 0.01 eV that the coupling adds to the gap in r²SCAN on this structure.", "In hindsight, the test on AgO probably shows no error of HSE06's.", "The remaining notes are on the crystal's structure and ground state.", "Another structure of this formula, one built by analogy with a form of BaYF₅, in space group P-1, lies 28 meV per atom below the crystal."]}, "run_times": {"this_property": ["HSE06 single point with band energies (14 atoms, 75 k-points, bands at 9 k-points): 31 s on 16 vCPUs (AMD EPYC).", "r²SCAN+SOC single point with band energies (14 atoms, 72 k-points, with a search for the band edges over many further k-points): 19 s on 16 vCPUs (AMD EPYC).", "Together these used 13 vCPU-minutes.", "Of these, the runs added for a study of the band edges with spin–orbit coupling (methods run: r²SCAN+SOC) used 5.1 vCPU-minutes.", "A calculation may also rest on runs that weren't added for it."]}}